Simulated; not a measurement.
{"formula": "Ca5Zn2Bi5", "space_group": "C2/m", "property": "orbital make-up of the electronic states", "method": {"name": "r²SCAN+rVV10, with Löwdin's projections of the states", "program": "our DFT code", "known_error": "In our tests on 61 crystals, our DFT code and VASP agreed within 0.05 eV on a centre and 1 point on a share nine times in ten, but another choice of orbitals often changes a share by 10 to 60% of itself, and typically moves a centre by 0.1 eV, or by 0.3 for an early metal's d and 0.7 for a metal's p."}, "notes": ["Our DFT code projects the states on free atoms' orbitals, made orthogonal by Löwdin's method, and our own script averages over energy, so counts and shares are approximate.", "A shell's centre is the mean energy of the middle 80% of its filled states, over all its element's atoms, and its marks are the means around their 10% and 90% points. Its count includes its share of the bonds, so a formally empty shell has one too.", "In our tests against measurement (in arXiv:1505.05245 and arXiv:2007.11150), r²SCAN put the d states of Zn and Cd 1.6 to 3.2 eV too high.", "Energies are from the Fermi level, and states are counted down to −17 eV. A shell may have gaps between its marks, so its centre is a mean and needn't be a level. Weight in a distant band can pull a mark far out, and the centre too.", "Densities of states are of both spins, and are converged to about 5%, except beside narrow peaks and in dips. Those at the Fermi level are averaged over about 0.1 eV, so beside a steep edge they take in its tail.", "The rest of the states lies in shells that aren't named, such as most elements' outer s, or in no orbital, as between the atoms. Most metals' empty p shells aren't projected on, so their neighbours' counts and shares take in part of that weight.", "The empty d shell of Ca is projected on for the shares, and not for the counts.", "The d shell of Ca is wide enough to take in part of the neighbours' states, so its weight at the Fermi level can be too high.", "These states are calculated without spin–orbit coupling, which would split Bi 6p."], "values": {"filled_shells": {"Zn 3d": {"electrons_per_atom": 10.0, "centre_eV": -8.05, "lower_mark_eV": -8.1, "upper_mark_eV": -8.0}, "Bi 6s": {"electrons_per_atom": 1.9, "centre_eV": -11.3, "lower_mark_eV": -12.1, "upper_mark_eV": -8.2}, "Bi 6p": {"electrons_per_atom": 4.5, "centre_eV": -2.71, "lower_mark_eV": -4.9, "upper_mark_eV": -1.1}}, "states_at_the_fermi_level_per_eV_per_atom": 0.35, "mean_states_per_eV_per_atom_in_ranges_from_the_fermi_level": {"−1.5 to 0 eV": 0.27, "−0.3 to 0 eV": 0.25, "0 to 0.3 eV": 0.32, "0 to 1.5 eV": 0.53}, "shares_at_the_fermi_level_percent": {"Bi 6p": 40, "Ca 3d": 33, "Bi 6s": 5, "the rest": 22}, "states_at_the_fermi_level_per_eV_per_atom_of_its_element": {"Ca 3d": 0.28, "Zn 3d": 0.005, "Bi 6s": 0.039, "Bi 6p": 0.34}}, "structure": {"cell": {"a": 16.535, "b": 4.53, "c": 11.783, "beta": 128.05}, "sites": [["Ca", "2a", 0, 0, 0], ["Ca", "4i", 0.0976, 0, 0.4036], ["Ca", "4i", 0.1848, 0, 0.8166], ["Zn", "4i", 0.3693, 0, 0.8086], ["Bi", "2d", 0, 0.5, 0.5], ["Bi", "4i", 0.2525, 0, 0.3269], ["Bi", "4i", 0.4272, 0, 0.1188]], "relaxed_in": "r²SCAN+rVV10", "starting_structure": "a calculated one from the Alexandria database"}, "ground_state": {"method": "r²SCAN+rVV10", "program": "our DFT code", "energy_above_hull_meV_per_atom": 119, "magnetic_order": "none"}, "notes_on_the_results": {"notes": ["Within 1.5 eV of the Fermi level the density of states, per eV and atom and averaged over about 0.1 eV, is highest (0.84) at +1.30 eV. Within 1.5 eV of the Fermi level it is lowest (0.15) at −0.35 eV."]}, "run_times": {"this_property": ["Our DFT code, r²SCAN+rVV10 single point with density of states, 2 runs (12 atoms, 9×9×9 k-mesh, 16×16×16 k-mesh for the density of states): 7.9 to 19 min each on 16 vCPUs.", "Of these, the runs added for the analysis of the shells (methods run: r²SCAN+rVV10) used 5.1 vCPU-hours.", "Of these, the runs added for the analysis of the Fermi level (methods run: r²SCAN+rVV10) used 2.1 vCPU-hours.", "A calculation may also rest on runs that weren't added for it."]}}